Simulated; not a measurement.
{"formula": "CaCr2O7", "space_group": "P2_1", "property": "effective masses", "method": {"name": "r²SCAN without spin–orbit coupling or phonons, as the bare bands' conductivity masses, averaged over each edge's carriers at 300 K", "program": "The DFT code and BoltzTraP2 26.3.1"}, "notes": ["A carrier's mass is the harmonic mean over directions.", "The distance to the next band is the least at one k-point, among the states within 0.1 eV of the edge.", "A density-of-states mass gives the effective density of states at 300 K, and can lie under the conductivity mass where a band isn't parabolic.", "Values are capped at 50 mₑ. A heavier mass is only rough, and the interpolation's noise can make it far too light.", "Coordinates of k are in the reciprocal axes of the conventional cell.", "The remaining notes are on the crystal's structure and ground state.", "In a chromate or an alkali metal's vanadate, the gap in r²SCAN can be too wide, as four were by 15 to 23% in our tests."], "caution": "Some of these results are doubtful; see the notes after them.", "structure": {"cell": {"a": 7.214, "b": 7.249, "c": 6.744, "beta": 104.86}, "sites": [["Ca", "2a", 0.0325, 0, 0.1294], ["Cr", "2a", 0.0872, 0.502, 0.3526], ["Cr", "2a", 0.4291, 0.587, 0.7512], ["O", "2a", 0.0364, 0.6785, 0.1978], ["O", "2a", 0.0466, 0.9976, 0.492], ["O", "2a", 0.2919, 0.5148, 0.8904], ["O", "2a", 0.052, 0.3227, 0.2019], ["O", "2a", 0.32, 0.51, 0.4936], ["O", "2a", 0.435, 0.8035, 0.7506], ["O", "2a", 0.3572, 1.0007, 0.1752]], "relaxed_in": "r²SCAN", "starting_structure": "a calculated one from the Materials Project"}, "values": {"electron_mass_mₑ": 19, "electron_masses_by_direction_mₑ": {"normal to the ab plane": 12, "along b": 17, "along a": 49}, "electron_density_of_states_mass_mₑ": 19, "effective_density_of_conduction_states_at_300_K_per_cm3": 2.2e+21, "conduction_bottom_at": "zone-boundary point k = (0, 0, 0.5)", "distance_to_the_next_conduction_band_eV": 0.0, "hole_mass_mₑ": 20, "hole_masses_by_direction_mₑ": {"at 2° from a": 13, "along b": 16, "at 2° from the normal to the ab plane": "over 50"}, "hole_density_of_states_mass_mₑ": 14, "effective_density_of_valence_states_at_300_K_per_cm3": 1.3e+21, "valence_top_at": "Γ", "distance_to_the_next_valence_band_eV": 0.0}, "ground_state": {"method": "r²SCAN", "program": "dft", "energy_above_hull_meV_per_atom": 41, "magnetic_order": "none"}, "notes_on_the_results": {"notes": ["Holes, whose edge lies at Γ: 13.0 mₑ at 2° from a, 15.5 along b and 170 at 2° from the normal to the ab plane, with a harmonic mean of 20.4. Their density-of-states mass, with all bands and valleys, is 14.1 mₑ. At the edge's own wavevector, the next band lies 0.14 eV lower. Among the states within 0.1 eV of the edge, that vertical distance falls to zero.", "The remaining notes are on the crystal's structure and ground state.", "The crystal's relaxation moved far from the starting structure."], "on_the_method": {"known_error": "We have no test on bands as narrow as its electrons' and holes', whose masses depend strongly on the functional, and whose real carriers often hop as small polarons."}}, "run_times": {"this_property": ["r²SCAN single point with band energies, 4 runs (20 atoms, 30 k-points): from 15 s (bands at 52 k-points) to 50 s (bands at 279 k-points) on 16 vCPUs, summing to 2.6 min.", "r²SCAN single point with band energies (20 atoms, 30 k-points, bands at 1 k-point): 12 s on 4 vCPUs (Intel Xeon).", "BoltzTraP2, band interpolation and Boltzmann transport (20 atoms, 8 bands, 295 irreducible k-points): 4 s on 4 vCPUs (AMD EPYC).", "Together these used 42 vCPU-minutes."]}}